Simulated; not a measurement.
{"formula": "YRh2Ga3", "space_group": "P6/mmm", "property": "plasma frequency and Fermi velocity", "method": {"name": "r²SCAN", "program": "The DFT code and BoltzTraP2 26.3.1", "known_error": "In our tests on 28 metals, its plasma frequencies missed the measured ones by 13% in the median and were mostly too high, most of all in the magnets Fe and FeSn, at 1.7 and 2.6 times the measured."}, "notes": ["BoltzTraP2 interpolated the bands from 396 irreducible k-points. The sums over the Fermi surface are at 300 K, without spin–orbit coupling. The plasma frequency is Drude's, unscreened. All electrons are taken to have one mean free path λ, which isn't calculated. Correlations that make electrons heavier are left out."], "values": {"plasma_frequency_eV": 4.4, "rms_fermi_velocity_1e5_m_per_s": 4.65, "resistivity_times_mean_free_path_1e-16_ohm_m2": 13.8, "lowest_plasma_frequency_eV": 3.56, "highest_plasma_frequency_eV": 5.74, "resistivity_times_mean_free_path_along_best_axis_1e-16_ohm_m2": 9.0, "resistivity_times_mean_free_path_along_worst_axis_1e-16_ohm_m2": 18.8}, "structure": {"cell": {"a": 5.345, "c": 4.098}, "sites": [["Y", "1a", 0, 0, 0], ["Rh", "2c", "1/3", "2/3", 0], ["Ga", "3g", 0.5, 0, 0.5]], "relaxed_in": "r²SCAN", "starting_structure": "a calculated one from the Alexandria database"}, "ground_state": {"method": "r²SCAN", "program": "dft", "energy_above_hull_meV_per_atom": 62, "magnetic_order": "none"}, "notes_on_the_results": {"notes": ["The plasma frequency is 3.56 eV in the ab plane and 5.74 along c, with a root mean square of 4.40. On their own k-mesh, these sums have 0.58 states per eV and atom at the Fermi level.", "The resistivity times λ is 18.8 × 10⁻¹⁶ Ω m² in the ab plane and 9.00 along c, with a harmonic mean of 13.8."]}, "run_times": {"this_property": ["r²SCAN single point with band energies, 4 runs (6 atoms, 640 k-points): from 8 s (bands at 72 k-points) to 21 s (bands at 320 k-points) on 4 vCPUs (AMD EPYC), summing to 58 s.", "r²SCAN single point with band energies (6 atoms, 640 k-points, bands at 396 k-points): 7 s on 16 vCPUs (AMD EPYC).", "BoltzTraP2, band interpolation and Boltzmann transport, 3 runs (6 atoms, 4 bands): from 7 s (72 irreducible k-points) to 7 s (396 irreducible k-points) on 4 vCPUs (Intel Xeon), summing to 21 s.", "Together these used 7.1 vCPU-minutes."]}}